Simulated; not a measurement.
{"formula": "Ca5Zr3F22", "space_group": "P2_12_12", "property": "lattice thermal conductivity", "of": {"temperature_K": 600}, "method": {"name": "the phonons' Boltzmann equation with three-phonon, four-phonon and isotope scattering, and wave-like tunnelling between branches, on forces from r²SCAN", "program": "The DFT code, phono3py 4.13 and FourPhonon 1.3, with our own scripts for the force constants", "known_error": "In our tests near 300 K, some in PBEsol, crystals that were too anharmonic for this method or had imaginary modes came out at 0.3 to 4 times the measured value."}, "notes": ["An element's sites are numbered in the order in which the structure lists them.", "Wavevectors q are in the reciprocal axes of the conventional cell.", "The remaining notes are on the crystal's structure and ground state.", "The gap of a halide in r²SCAN is typically 25 to 35% too narrow, by our tests."], "caution": "Some of these results are doubtful; see the notes after them.", "structure": {"cell": {"a": 7.387, "b": 9.993, "c": 9.893}, "sites": [["Ca", "2a", 0, 0, 0.0183], ["Ca", "2a", 0, 0, 0.4621], ["Ca", "2b", 0, 0.5, 0.9409], ["Ca", "4c", 0.2366, 0.2885, 0.2475], ["Zr", "2b", 0, 0.5, 0.5392], ["Zr", "4c", 0.2475, 0.2123, 0.7772], ["F", "4c", 0.0037, 0.1971, 0.8788], ["F", "4c", 0.0167, 0.6552, 0.1204], ["F", "4c", 0.0574, 0.8506, 0.2904], ["F", "4c", 0.0647, 0.1528, 0.6291], ["F", "4c", 0.0818, 0.6165, 0.3709], ["F", "4c", 0.0887, 0.3905, 0.7139], ["F", "4c", 0.2166, 0.0093, 0.8296], ["F", "4c", 0.2215, 0.6111, 0.605], ["F", "4c", 0.2254, 0.3939, 0.4684], ["F", "4c", 0.2385, 0.1127, 0.1053], ["F", "4c", 0.2409, 0.8515, 0.0671]], "relaxed_in": "r²SCAN", "starting_structure": "a measured one from the Crystallography Open Database"}, "values": {"conductivity_W_per_m_K": null}, "ground_state": {"method": "r²SCAN", "program": "dft", "energy_above_hull_meV_per_atom": 0, "magnetic_order": "none"}, "notes_on_the_results": {"notes": ["The conductivity isn't settled, since at 600 K the calculated widths of its phonons are on average 9.2% of their frequencies, and we trust this perturbation theory only up to 8%. The fitted force constants give no imaginary phonon.", "The solution itself came to 1.23 W/(m K), as a mean over directions. That and the figures below may be far off, and count as no values. In our tests, crystals that were too anharmonic mostly came out at 0.4 to 0.9 times their measured conductivities, but CuI at 4 times. The force constants were fitted to the forces in 70 randomly displaced supercells, with Born charges found by perturbation theory with r²SCAN.", "By direction, the solution came to 1.36 W/(m K) along a, 1.27 along b and 1.07 along c.", "The heat capacity is 3.25 MJ/(m³ K). In displacements as large as classical thermal motion's, the cubic forces are 22% of the harmonic ones. The strongest bonds set that figure, which says little of a loosely held atom. Over all the modes, most of which carry little heat, the phonons' widths are on average 9.2% of their frequencies. Four-phonon collisions make 22% of the scattering of those that carry the heat.", "Half of the heat is carried by phonons below 50 cm⁻¹, and nine tenths below 227, in a spectrum that reaches 602. Half is carried by free paths of over 3.6 nm, in modes that hold 0.49% of the heat capacity. Half is carried by phonons that are faster than 2.4 km/s, and half by those that live longer than 1.3 ps. These medians follow whichever modes still carry the heat, so more scattering can raise them.", "By frequency, in steps of 50 cm⁻¹ from zero, the shares of the heat are 50, 30, 6, 3, 3, 2, 2 and 1%, with 5% above 400. By branch, counted from the lowest at each wavevector, the first 6 carry 28, 31, 6, 4, 1 and 4%, and the other 174 together 26%.", "These are the 8 modes with the largest shares of the heat on this mesh of 45 wavevectors, each with its number of equivalent wavevectors, its frequency, speed and lifetime, and their joint share: branch 2 at q = (1/5, 0, 0), ×2, 29 cm⁻¹, 3.1 km/s, 5.2 ps, 7.0%; branch 2 at q = (0, 1/3, 0), ×2, 45 cm⁻¹, 3.9 km/s, 2.2 ps, 6.9%; branch 1 at q = (1/5, 1/3, 1/3), ×8, 48 cm⁻¹, 2.4 km/s, 1.6 ps, 5.3%; branch 1 at q = (1/5, 0, 0), ×2, 26 cm⁻¹, 2.9 km/s, 4.2 ps, 4.8%; branch 2 at q = (1/5, 1/3, 0), ×4, 51 cm⁻¹, 3.3 km/s, 1.3 ps, 4.6%; branch 1 at q = (0, 1/3, 1/3), ×4, 42 cm⁻¹, 2.4 km/s, 2.2 ps, 4.3%; branch 1 at q = (0, 1/3, 0), ×2, 34 cm⁻¹, 2.8 km/s, 2.5 ps, 4.1%; branch 1 at q = (1/5, 1/3, 0), ×4, 45 cm⁻¹, 2.5 km/s, 1.6 ps, 3.2%. The modes nearest Γ also stand for the longer waves that the mesh misses, so their shares, and those of the lowest frequencies, depend on the mesh. The four-phonon rates are sampled at random, so the lifetime and share of a mode that is scattered mostly that way can be far off.", "It would be 7% higher without four-phonon scattering, 1% higher with one isotope of each element, and the same by relaxation times. Tunnelling between modes gives 78% of it, or 0.96 W/(m K), which is left out of the shares of the heat above. Our own correction for the longest sound waves, which phono3py's mesh samples poorly, gives 5% of the conductivity. In grains of 100 nm, whose walls scatter every phonon, it is 1.22 W/(m K), or 99% as much. That includes 0.97 W/(m K) of tunnelling, which was calculated again with the walls' scattering added to the modes' widths. Of the heat in those grains, tunnelling aside, half is carried below 50 cm⁻¹ and nine tenths below 236, and the lowest three branches carry 63%. With tunnelling, the conductivity within such a grain is 1.34 W/(m K) along a, 1.25 along b and 1.06 along c. Tunnelling isn't calculated again for the mean values without four-phonon scattering and with one isotope of each element, but is held at 0.96 W/(m K).", "By the fitted force constants, the lowest optical mode at Γ is 58 cm⁻¹, with 81% of its kinetic energy on F (33% on F5 and 25% on F3) and 12% on Zr; and the lowest mode of the waves that double the cell, at q = (0, 0, 1/2), is 40 cm⁻¹, moving the atoms mostly along a, with 46% of its kinetic energy on F, 38% on Ca (22% on Ca4) and 16% on Zr (15% on Zr2). A mode can be low because its atoms are heavy, so these shares needn't show which atom is held most loosely.", "At 600 K its phonons are strongly damped. Heat then also shifts their frequencies, which is left out, and can change the value by a third or more.", "A separate calculation of its harmonic spectrum, by frozen waves, found no imaginary mode at its own wavevectors."]}, "run_times": {"this_property": ["Drawing of randomly displaced supercells: 9 s on 4 vCPUs (AMD EPYC).", "r²SCAN single point, 74 runs: from 11 s (180 atoms, 1 k-point) to 2.1 min (300 atoms, 4 k-points) on 16 vCPUs, summing to 47 min.", "r²SCAN DFPT permittivity and Born charges with their ground state (60 atoms, 3×3×3 k-mesh, further k-points of its own for the field's response): 45 s on 16 vCPUs (Intel Xeon).", "phono3py and FourPhonon, phonon Boltzmann transport with three-phonon scattering and randomly sampled four-phonon processes, after a fit of force constants to given forces (60 atoms, 45 three-phonon q-points): 17 min on 32 vCPUs (AMD EPYC).", "Together these used 22 vCPU-hours."]}}